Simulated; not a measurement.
{"formula": "FrAm(SeO4)2", "space_group": "P-1", "property": "magnetic ground state among collinear orders", "method": {"name": "r²SCAN", "program": "dft", "known_error": "On compounds of Ce, Yb and the actinides in our tests, it told rightly whether a magnet has a net moment or is an antiferromagnet in 29 of 41, and gave moments to 30 of 43 that have no magnetic order."}, "notes": ["The moments are spins alone, and a site's is that within a sphere whose radius is about 0.4 of its atom's shortest bond.", "The values with spin–orbit coupling rest on a further run, with no atom moved and the spins started along c. All the others leave it out.", "Nearly all the compounds of Am and Fr from which the hull is built are copies of like elements' compounds, so a missing competing phase is likelier than usual.", "A partly filled 5f shell has several states in r²SCAN, and a calculation can end in one that is up to 0.1 eV per atom above the lowest, with another gap and another ranking of the magnetic orders. An order of the 5f electrons can distort a crystal far more here than it really does: in our tests it strained a cubic one by 3.5%. In our tests against measurement, r²SCAN bound trivalent americium too weakly, by about 0.8 eV for each Am atom, and tetravalent by 0.4. So it can make americium divalent where it really isn't.", "The moments on americium are the spins alone, without the orbital moment. In trivalent americium, the usual kind, the orbital moment cancels the spin, so americium may really have no moment.", "r²SCAN puts the filled 5f levels of americium too high and the empty ones too low, so the real gap may be much wider than r²SCAN's, as it was by 1.5 to 2 eV in our tests of three dioxides.", "The ground state's two gaps alone don't show whether spin–orbit coupling has inverted the bands.", "With spin–orbit coupling a gap in r²SCAN is usually too narrow, unless the bands are inverted, so it needn't be nearer the real one than the gap without."], "caution": "Some of these results are doubtful; see the notes after them.", "structure": {"cell": {"a": 5.425, "b": 5.494, "c": 9.282, "alpha": 90.13, "beta": 90.35, "gamma": 118.06}, "sites": [["Fr", "1a", 0, 0, 0], ["Am", "1b", 0, 0, 0.5], ["Se", "2i", 0.3449, 0.6618, 0.2814], ["O", "2i", 0.0991, 0.3659, 0.3445], ["O", "2i", 0.2986, 0.9158, 0.3494], ["O", "2i", 0.3343, 0.6625, 0.1072], ["O", "2i", 0.3477, 0.2959, 0.6612]], "relaxed_in": "r²SCAN", "starting_structure": "a guess, made by putting other elements into another crystal's structure, with its cell estimated from like compounds, by learned potentials and a fit to DFT's volumes"}, "values": {"magnetic_order": "ferromagnetic", "kind_of_order_is_decided_in_this_method": false, "net_moment_μB_per_formula_unit": 6.0, "magnetisation_T": 0.29, "site_moments_μB": {"Am": 5.43}, "with_spin_orbit": {"sizes_of_spin_moments_μB": {"Am": 5.25}, "net_spin_moment_μB_per_formula_unit": 5.84}, "without_it_on_the_same_k_points": {"sizes_of_spin_moments_μB": {"Am": 5.43}, "net_spin_moment_μB_per_formula_unit": 6.0}, "list_of_orders_from_another_structure_or_filling": [{"order": "parallel spins", "energy_meV_per_magnetic_atom": 0}, {"order": "spins opposed in none of the Am–Am pairs at 5.42 Å, none at 5.49 Å and all at 9.28 Å", "energy_meV_per_magnetic_atom": 0.0}, {"order": "spins opposed in none of the Am–Am pairs at 5.42 Å, all at 5.49 Å and none at 9.28 Å", "energy_meV_per_magnetic_atom": 0.5}, {"order": "spins opposed in all of the Am–Am pairs at 5.42 Å, all at 5.49 Å and none at 9.28 Å", "energy_meV_per_magnetic_atom": 0.7}]}, "ground_state": {"method": "r²SCAN", "program": "dft", "energy_above_hull_meV_per_atom": 0}, "notes_on_the_results": {"notes": ["By their coarse meshes of k-points, the list's energies can be several meV off.", "The runs in the list of orders had another structure, spin state or filling of the orbitals than the ground state, so their energies don't measure the coupling of its spins.", "The crystal's relaxation began in space group P-3 with 12 atoms in the primitive cell, and didn't keep that symmetry.", "The magnetic order is undecided, since the lowest states are too close to rank with confidence. One of them has opposed spins and no net moment, and the values are for another.", "This is the lowest state found from 11 collinear starts. The list's distances and energies, per Am, are from rougher runs with fewer k-points, on one structure close to the final one. With the two compared states relaxed and with the full k-points, the best other state lies within 0.1 meV per Am of it. In the rougher runs, an opposed order at +0.5 meV per Am has a gap in r²SCAN that is 0.11 eV wider than parallel spins'. The list leaves out further states, from +1.3 up.", "The starting structure's symmetry leaves electrons in a partly filled degenerate level, so strains that split it were tried too, and led to this state.", "Parallel spins gain 184 meV per Am on leaving the crystal's symmetry, under which the electrons share a degenerate level's orbitals equally. That comes from filling some of those orbitals rather than others, together with the distortion, and mostly from the filling if the atoms hardly move.", "Spin–orbit coupling, which the search of orders leaves out, splits an f shell's levels by itself, so the real crystal may gain nothing by distorting."]}}